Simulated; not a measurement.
{"material": "amorphous SiO₂/largely crystalline HfO₂ with an oxide layer of 50% Ge and 50% Pm", "family": "dipole layers between amorphous silica and largely crystalline hafnia", "design": {"dopant": "Pm", "codopant": "Ge", "share": 50}, "added_cations_1e14_per_cm2": {"Ge": 3.63, "Pm": 3.63}, "method": "Learned potentials made this structure. NEP89 quenched the two films, and PET-MAD relaxed them, and then, with every mass set to 25 u, melted the middle of the stack at 5000 K, held it at 3200 K for 4.5 ps, cooled it to 1400 K in 9 ps and then to 100 K, and relaxed it. r²SCAN in our DFT code at 500 eV (PAW, Γ point, dipole correction) then relaxed it for up to 12 steps, towards 0.12 eV/Å. Atoms tagged 0 stayed where the potentials put them, and those tagged 2 moved as one body. The undoped stacks' and crystalline oxides' values were calculated beforehand in our DFT code, with the same PAW files. A threshold shift is the vacuum step of a blank, which is the same stack with a layer of HfO₂, less this stack's. The learned potential is poor for open 4f shells, so it melted La in place of Pm, and only the DFT relaxation tells the two apart. There Pm is trivalent, with its 4f electrons held in the core, so their levels are left out of the gap.", "check_against_measurements": "This method missed its check: for six elements, differences between mean shifts were 0.32 V off, where 0.25 was allowed and predicting no change gives 0.44. That supports a large change's direction, and not its size. The other quantities are unchecked. No measured shift was compared for Ge. No measured shift was compared for Pm.", "limits": "There is no silicon channel, gate metal or fixed charge, and the layer was put at the interface by hand. The potentials have no explicit long-range electrostatics. PET-MAD's energies favour large dipoles more than r²SCAN's do, so it probably exaggerates differences between layers. The slab's free faces can set its gap. The melt's height is fixed by an assumed volume for each oxide, which the added thickness mostly repeats.", "note": "This is one small glass. Its step scatters from glass to glass by 0.6 to 1.2 V, depending on the layer, so only the mean of many is a prediction. A state's shares are as our DFT code divides it among the atoms, and another division would give other shares.", "caution": "Some of these results are doubtful; see the notes after them.", "zero_of_the_shifts": "The blank only adds HfO₂ to HfO₂, which should shift nothing, yet its vacuum step lies 0.26 ± 0.05 V from that of the stack with no layer, for an unknown cause. So the zero of these shifts is unsure by about that much, and those from the blank were mostly more negative than the measured ones. This layer's mean shift is negative from the blank and positive from the stack with no layer, so the calculation doesn't show which way it moves a threshold.", "threshold_shift_of_all_cells_V": {"mean": -0.233, "standard_error": 0.072, "cells": 126, "mean_from_the_stack_with_no_layer": 0.036}, "r2SCAN": {"vacuum_step_hafnia_less_silica_eV": -1.112, "slab_gap_eV": 4.512, "highest_filled_state_shares": {"Si": 0.0, "O": 0.95, "Hf": 0.04, "Ge": 0.0, "Pm": 0.0}, "lowest_empty_state_shares": {"Si": 0.0, "O": 0.4, "Hf": 0.59, "Ge": 0.0, "Pm": 0.01}, "threshold_shift_V": 0.151, "largest_force_left_eV_per_angstrom": 0.162, "dopants": {"Ge": {"effective_coordination_number": 4.35, "oxygen_bond_angstrom": 1.787, "share_of_its_oxygens_on_Si": 0.29, "share_of_its_oxygens_on_Hf": 0.47}, "Pm": {"effective_coordination_number": 4.93, "oxygen_bond_angstrom": 2.31, "share_of_its_oxygens_on_Si": 0.32, "share_of_its_oxygens_on_Hf": 0.53}}, "Si_O_Si_bridges": 43, "oxygens_on_one_Si": 10, "O_O_bonds": 0}, "structure_from_the_learned_potentials": {"cell_angstrom": [10.5, 10.5, 29.0], "elements": "Si O Si O O Si Si O Si O O O O Si O Si O O O O Si O Si O O Si Si Si O O O O Si O O Si O O O Si O O O Si O Si O O O O O O O Si Si O O O O O O O Si Si Si O Si O O Si O O Hf Hf Hf Hf Hf O O O Hf Hf O Hf Hf O O O O O O Hf O O O O O O Hf Hf O Hf O O O O O O Hf O O O Hf O Hf O Hf Hf O O O O O Hf O Hf O O O O O Hf Hf O Hf Hf O O O O O O O O Ge O O O Pm Pm Pm O O O O Ge O O O O Ge O O Pm Ge O", "tags": "1111001010010000000001011110000101010010101000101011001100011111111100112221222221112211211212121111121211121212221211212212121212211221211121221111111111111111111111", "positions_angstrom": [[7.971, 5.162, 8.817], [3.792, 6.58, 14.437], [0.605, 1.289, 11.396], [0.139, 10.438, 12.217], [0.617, 8.298, 5.698], [5.634, 7.336, 8.379], [3.764, 8.018, 13.574], [6.863, 6.361, 8.829], [10.13, 8.904, 11.785], [8.092, 10.269, 7.775], [0.619, 5.64, 5.834], [4.915, 8.027, 9.73], [3.835, 1.949, 5.208], [0.667, 4.243, 6.664], [4.625, 6.351, 7.553], [8.202, 0.136, 6.18], [4.425, 3.103, 7.45], [7.179, 9.641, 5.368], [0.771, 4.534, 8.263], [8.822, 2.155, 8.409], [4.677, 1.736, 8.288], [8.292, 4.317, 10.21], [8.435, 2.931, 7.042], [2.405, 9.081, 9.688], [5.255, 8.559, 13.743], [0.858, 6.13, 11.979], [3.716, 1.322, 11.248], [1.352, 7.004, 6.294], [7.817, 1.752, 6.057], [5.42, 7.312, 5.207], [9.778, 3.491, 6.342], [10.366, 8.838, 10.151], [3.579, 0.453, 5.851], [6.483, 5.342, 14.745], [2.006, 3.444, 6.232], [3.685, 8.748, 10.584], [9.753, 10.49, 5.7], [1.272, 7.04, 7.928], [3.424, 7.903, 11.953], [5.799, 8.831, 5.773], [4.211, 10.222, 11.117], [2.869, 7.014, 5.746], [2.194, 1.598, 11.805], [7.788, 0.97, 8.823], [6.238, 1.427, 8.612], [0.658, 9.84, 6.196], [10.021, 5.205, 12.126], [2.009, 0.063, 5.641], [9.343, 6.058, 8.651], [0.725, 9.852, 7.805], [7.87, 0.477, 10.337], [4.371, 1.318, 14.979], [3.978, 0.544, 7.429], [3.627, 3.347, 6.054], [9.123, 3.959, 11.606], [0.784, 0.792, 9.86], [5.976, 8.555, 7.366], [4.214, 4.76, 5.455], [7.401, 4.099, 7.565], [0.537, 7.676, 12.418], [8.628, 8.616, 12.178], [3.936, 1.9, 9.751], [7.493, 4.157, 14.308], [0.468, 5.994, 8.885], [4.781, 2.403, 13.923], [2.003, 5.534, 12.933], [0.943, 9.75, 9.365], [3.412, 6.306, 18.512], [4.566, 9.791, 5.29], [4.319, 6.324, 5.95], [10.101, 2.606, 11.525], [1.11, 6.109, 10.359], [6.864, 4.4, 22.262], [9.451, 2.646, 23.36], [4.201, 9.649, 23.353], [2.631, 4.419, 18.286], [9.454, 9.646, 23.358], [8.304, 0.9, 23.786], [5.455, 6.147, 21.777], [2.733, 6.148, 21.973], [1.617, 4.4, 22.264], [5.104, 6.144, 19.688], [6.569, 2.661, 18.241], [10.472, 2.681, 19.637], [9.45, 6.145, 23.359], [5.495, 4.402, 23.736], [5.976, 5.449, 17.885], [1.336, 4.377, 20.069], [0.245, 7.901, 23.726], [9.373, 7.873, 19.767], [2.934, 8.147, 16.888], [1.618, 7.9, 22.256], [6.586, 0.959, 20.13], [8.303, 4.4, 23.788], [7.397, 0.848, 16.366], [0.244, 4.395, 23.734], [6.81, 0.097, 13.884], [9.313, 0.943, 19.85], [2.591, 0.977, 18.377], [5.294, 6.148, 16.077], [1.309, 1.026, 20.065], [6.866, 7.894, 22.258], [1.627, 9.523, 18.6], [2.73, 2.651, 21.976], [6.593, 4.476, 20.134], [6.404, 7.726, 16.655], [6.483, 2.767, 14.389], [0.206, 2.642, 21.778], [5.122, 2.692, 19.674], [7.985, 6.145, 21.966], [6.626, 7.686, 19.941], [5.452, 2.657, 21.777], [6.868, 0.899, 22.258], [2.73, 9.65, 21.965], [10.402, 9.67, 19.651], [5.494, 0.901, 23.725], [7.834, 0.964, 18.401], [5.144, 9.911, 19.644], [8.304, 7.892, 23.786], [9.245, 4.396, 19.847], [7.98, 2.651, 21.971], [3.054, 7.903, 23.783], [8.698, 6.167, 17.895], [4.201, 2.651, 23.363], [1.428, 7.558, 20.019], [1.615, 0.899, 22.259], [0.364, 8.244, 15.772], [3.054, 0.898, 23.784], [3.563, 4.952, 16.289], [0.203, 9.65, 21.772], [5.495, 7.9, 23.729], [7.786, 8.067, 18.315], [7.746, 4.324, 18.448], [3.054, 4.402, 23.793], [4.203, 6.15, 23.362], [10.408, 6.081, 19.604], [5.453, 9.645, 21.77], [4.142, 10.304, 17.874], [0.878, 5.674, 17.866], [9.109, 2.693, 17.934], [0.21, 6.144, 21.779], [1.254, 2.686, 18.012], [0.244, 0.894, 23.732], [7.977, 9.646, 21.976], [2.817, 4.967, 14.516], [9.081, 9.681, 18.054], [8.695, 4.174, 15.388], [2.768, 9.055, 14.374], [0.209, 2.389, 15.852], [10.218, 6.12, 15.899], [5.337, 9.906, 15.855], [7.972, 3.936, 12.768], [3.744, 2.68, 18.113], [4.028, 4.404, 19.9], [1.69, 0.392, 16.363], [1.816, 9.171, 15.899], [3.954, 3.781, 13.864], [4.794, 1.87, 12.352], [9.291, 1.611, 14.322], [1.252, 4.394, 15.193], [2.643, 7.965, 18.69], [3.97, 1.008, 20.048], [6.597, 9.773, 18.255], [6.742, 9.679, 11.839], [7.685, 1.278, 14.721], [4.077, 8.187, 19.764]]}, "structure_after_r2SCAN": {"cell_angstrom": [10.5, 10.5, 29.0], "elements": "Si O Si O O Si Si O Si O O O O Si O Si O O O O Si O Si O O Si Si Si O O O O Si O O Si O O O Si O O O Si O Si O O O O O O O Si Si O O O O O O O Si Si Si O Si O O Si O O Hf Hf Hf Hf Hf O O O Hf Hf O Hf Hf O O O O O O Hf O O O O O O Hf Hf O Hf O O O O O O Hf O O O Hf O Hf O Hf Hf O O O O O Hf O Hf O O O O O Hf Hf O Hf Hf O O O O O O O O Ge O O O Pm Pm Pm O O O O Ge O O O O Ge O O Pm Ge O", "tags": "1111001010010000000001011110000101010010101000101011001100011111111100112221222221112211211212121111121211121212221211212212121212211221211121221111111111111111111111", "positions_angstrom": [[7.972, 5.177, 8.763], [3.631, 6.684, 14.15], [0.598, 1.339, 11.363], [0.117, 10.499, 12.208], [0.617, 8.298, 5.698], [5.634, 7.336, 8.379], [3.733, 8.1, 13.313], [6.863, 6.361, 8.829], [10.129, 8.951, 11.8], [8.092, 10.269, 7.775], [0.619, 5.64, 5.834], [4.983, 8.1, 9.692], [3.835, 1.949, 5.208], [0.667, 4.243, 6.664], [4.625, 6.351, 7.553], [8.202, 0.136, 6.18], [4.425, 3.103, 7.45], [7.179, 9.641, 5.368], [0.771, 4.534, 8.263], [8.822, 2.155, 8.409], [4.677, 1.736, 8.288], [8.362, 4.383, 10.154], [8.435, 2.931, 7.042], [2.428, 9.156, 9.579], [5.248, 8.586, 13.548], [0.822, 6.184, 11.877], [3.713, 1.333, 11.188], [1.352, 7.004, 6.294], [7.817, 1.752, 6.057], [5.42, 7.312, 5.207], [9.778, 3.491, 6.342], [10.389, 8.883, 10.174], [3.579, 0.453, 5.851], [6.208, 5.544, 14.316], [2.006, 3.444, 6.232], [3.7, 8.809, 10.459], [9.753, 10.49, 5.7], [1.272, 7.04, 7.928], [3.415, 7.865, 11.727], [5.799, 8.831, 5.773], [4.236, 10.24, 11.061], [2.869, 7.014, 5.746], [2.197, 1.591, 11.779], [7.788, 0.97, 8.823], [6.238, 1.427, 8.612], [0.658, 9.84, 6.196], [9.998, 5.276, 12.159], [2.009, 0.063, 5.641], [9.309, 6.081, 8.48], [0.725, 9.852, 7.805], [7.876, 0.433, 10.317], [4.398, 1.346, 14.772], [3.978, 0.544, 7.429], [3.627, 3.347, 6.054], [9.132, 4.03, 11.575], [0.764, 0.834, 9.833], [5.976, 8.555, 7.366], [4.214, 4.76, 5.455], [7.401, 4.099, 7.565], [0.544, 7.706, 12.415], [8.633, 8.623, 12.201], [3.868, 1.904, 9.691], [7.286, 4.383, 14.14], [0.406, 6.004, 8.807], [4.773, 2.449, 13.727], [2.07, 5.498, 12.575], [0.94, 9.793, 9.357], [3.791, 6.451, 17.777], [4.566, 9.791, 5.29], [4.319, 6.324, 5.95], [10.128, 2.688, 11.452], [0.961, 6.186, 10.279], [7.071, 4.517, 21.663], [9.658, 2.764, 22.762], [4.408, 9.766, 22.754], [2.824, 4.542, 17.773], [9.66, 9.763, 22.759], [8.511, 1.017, 23.187], [5.662, 6.264, 21.179], [2.94, 6.266, 21.374], [1.824, 4.517, 21.666], [5.391, 6.225, 19.105], [6.797, 2.757, 17.633], [10.656, 2.808, 19.048], [9.657, 6.262, 22.761], [5.702, 4.519, 23.138], [6.159, 5.487, 17.281], [1.496, 4.502, 19.505], [0.452, 8.018, 23.128], [9.607, 8.034, 19.224], [3.165, 8.303, 16.33], [1.824, 8.017, 21.658], [6.776, 1.106, 19.553], [8.51, 4.517, 23.19], [7.537, 0.844, 15.857], [0.451, 4.512, 23.136], [6.841, 0.316, 13.42], [9.509, 1.08, 19.32], [2.822, 1.124, 17.83], [5.136, 6.42, 15.757], [1.506, 1.14, 19.468], [7.073, 8.011, 21.66], [1.866, 9.615, 18.064], [2.937, 2.768, 21.378], [6.801, 4.588, 19.504], [6.467, 7.853, 16.268], [6.418, 2.908, 14.208], [0.413, 2.759, 21.18], [5.362, 2.855, 19.089], [8.192, 6.262, 21.368], [6.872, 7.784, 19.396], [5.658, 2.774, 21.178], [7.074, 1.016, 21.66], [2.937, 9.767, 21.366], [10.613, 9.827, 19.067], [5.7, 1.018, 23.127], [8.042, 1.073, 17.86], [5.324, 10.048, 19.092], [8.511, 8.009, 23.187], [9.423, 4.485, 19.093], [8.187, 2.768, 21.373], [3.261, 8.02, 23.185], [8.931, 6.373, 17.337], [4.408, 2.768, 22.764], [1.689, 7.581, 19.415], [1.822, 1.016, 21.66], [0.468, 8.329, 15.45], [3.261, 1.015, 23.186], [3.567, 4.918, 15.833], [0.41, 9.768, 21.174], [5.702, 8.017, 23.131], [8.001, 8.21, 17.783], [7.952, 4.421, 17.62], [3.26, 4.52, 23.195], [4.409, 6.267, 22.764], [10.576, 6.206, 19.019], [5.66, 9.762, 21.171], [4.336, 10.414, 17.33], [1.099, 5.84, 17.311], [9.373, 2.679, 17.258], [0.417, 6.262, 21.181], [1.483, 2.834, 17.462], [0.451, 1.011, 23.134], [8.184, 9.764, 21.378], [2.801, 4.982, 14.153], [9.291, 9.83, 17.496], [8.358, 4.502, 15.361], [2.706, 9.223, 13.888], [0.428, 2.376, 15.43], [10.34, 6.225, 15.458], [5.6, 10.002, 15.463], [7.924, 4.081, 12.671], [3.964, 2.815, 17.584], [4.211, 4.562, 19.353], [1.743, 0.508, 15.903], [1.904, 9.284, 15.47], [3.877, 3.76, 13.513], [4.846, 1.916, 12.174], [9.295, 2.02, 13.975], [1.191, 4.436, 14.786], [2.888, 8.064, 18.133], [4.17, 1.146, 19.492], [6.8, 9.895, 17.74], [6.751, 9.563, 11.661], [7.729, 1.486, 14.276], [4.302, 8.293, 19.213]]}, "notes_on_the_results": {"known_limit": "Where our DFT code holds a lanthanide's 4f shell in the core, it uses pslibrary's PAW files with an added f projector. That projector was set by agreement with VASP, so a repeat in VASP isn't wholly independent. "}, "run_times": ["melt and quench of 2 cells with the learned potential PET-MAD, 64 runs (166 atoms): 2,229 to 7,440 s each on 4 vCPUs (AMD EPYC, Intel Xeon).", "r²SCAN relaxation in our DFT code, 127 runs (166 atoms): 146 to 2,264 s each on 16 vCPUs (AMD EPYC, Intel Xeon).", "HSE06 single point in our DFT code, 4 runs (166 atoms): 524 to 1,050 s each on 16 vCPUs (AMD EPYC, Intel Xeon)."]}